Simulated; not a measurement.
{"formula": "NbPdAl", "space_group": "Cmcm", "property": "Bader charges", "method": {"name": "r²SCAN, with Bader's analysis of the density", "program": "our DFT code", "known_error": "In our tests on over 100 crystals, our DFT code's and VASP's mean charges of an element differed by 0.01 e in the median, and by about 0.3 e at most, in perchlorates, where our DFT code's match a calculation with all the electrons."}, "notes": ["A Bader charge is not an oxidation state: in a salt it's usually smaller, and in an alloy it also counts how the atoms share the space.", "Our own script averages the atoms' charges, and gives any maximum of the density on a bond between two like atoms of a non-metal or metalloid to those atoms.", "Electrons between the atoms, as in an electride, count as an atom's unless the density has a maximum there."], "values": {"mean_charges_e": {"Nb": 0.45, "Pd": -1.71, "Al": 1.26}, "mean_basin_volumes_Å3": {"Nb": 15.8, "Pd": 21.8, "Al": 9.1}}, "structure": {"cell": {"a": 3.436, "b": 13.23, "c": 4.106}, "sites": [["Nb", "4c", 0, 0.2481, 0.25], ["Pd", "4c", 0, 0.9224, 0.25], ["Al", "4c", 0, 0.5769, 0.25]], "relaxed_in": "r²SCAN", "starting_structure": "a calculated one from the Alexandria database"}, "ground_state": {"method": "r²SCAN", "program": "our DFT code", "energy_above_hull_meV_per_atom": 52, "magnetic_order": "none"}, "run_times": {"this_property": ["Our DFT code, r²SCAN single point with Bader charges (6 atoms, 900 k-points): 28 s on 4 vCPUs (Intel Xeon)."]}}